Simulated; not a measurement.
{"formula": "Sr8P5F", "space_group": "I-4", "property": "effective masses", "method": {"name": "r²SCAN+rVV10 without spin–orbit coupling or phonons, as the bare bands' conductivity masses, averaged over each edge's carriers at 300 K", "program": "The DFT code and BoltzTraP2 26.3.1", "known_error": "In our tests against HSE06 with spin–orbit coupling, r²SCAN's mean masses were 8% off for the electrons of 12 semiconductors and 13% off for the holes of nine, which were mostly too light."}, "notes": ["A carrier's mass is the harmonic mean over directions.", "The distance to the next band is the least at one k-point, among the states within 0.1 eV of the edge.", "Spin–orbit coupling splits a degenerate valence top, and can make the holes' density-of-states mass lighter.", "The remaining notes are on the crystal's structure and ground state.", "The gap in r²SCAN+rVV10 is typically 20 to 30% too narrow, by our tests."], "structure": {"cell": {"a": 9.104, "c": 9.268}, "sites": [["Sr", "8g", 0.0632, 0.1873, 0.3035], ["Sr", "8g", 0.0734, 0.311, 0.9264], ["P", "2a", 0, 0, 0], ["P", "8g", 0.1309, 0.2501, 0.6169], ["F", "2c", 0, 0.5, 0.25]], "relaxed_in": "r²SCAN+rVV10", "starting_structure": "a calculated one from the Alexandria database"}, "values": {"electron_mass_mₑ": 0.4, "electron_masses_by_direction_mₑ": {"in the ab plane": 0.65, "along c": 0.23}, "electron_density_of_states_mass_mₑ": 0.41, "effective_density_of_conduction_states_at_300_K_per_cm3": 6.7e+18, "conduction_bottom_at": "Γ", "distance_to_the_next_conduction_band_eV": 0.64, "hole_mass_mₑ": 0.9, "hole_masses_by_direction_mₑ": {"in the ab plane": 0.78, "along c": 1.3}, "hole_density_of_states_mass_mₑ": 1.6, "effective_density_of_valence_states_at_300_K_per_cm3": 5.2e+19, "valence_top_at": "Γ", "distance_to_the_next_valence_band_eV": 0.0}, "ground_state": {"method": "r²SCAN+rVV10", "program": "dft", "energy_above_hull_meV_per_atom": 49, "magnetic_order": "none"}, "notes_on_the_results": {"notes": ["Two bands meet at the valence top."]}, "run_times": {"this_property": ["r²SCAN+rVV10 single point with band energies, 6 runs (14 atoms, 3×3×3 k-mesh): from 10 s (bands at 32 k-points) to 30 s (bands at 110 k-points) on 16 vCPUs (AMD EPYC), summing to 2.3 min.", "BoltzTraP2, band interpolation and Boltzmann transport (14 atoms, 4 bands, 432 irreducible k-points): 11 s on 4 vCPUs (Intel Xeon).", "Together these used 37 vCPU-minutes."]}}